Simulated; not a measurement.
{"formula": "PbLaO2Cl", "space_group": "P2_1/m", "property": "relaxed structure and formation energy", "method": {"name": "r²SCAN", "program": "dft", "known_error": "On oxides and halides in our tests, it missed measured formation enthalpies by 0.07 eV per atom and volumes by 1% on average. Its competing phases and elements may have used any of our builds. Put on one zero, their energies agreed within 0.13 meV per atom in nine of ten, but about one magnetic run in fifty ended in another state."}, "notes": ["A learned potential took the relaxation's first steps, and DFT finished it. No distortion of lower symmetry was looked for, except any that an order of spins or orbitals brings, so the crystal may be unstable against one.", "The values with spin–orbit coupling rest on a further run, with no atom moved. All the others leave it out. In our tests on four compounds of Pb, formation energies lay 0.12 eV per atom below measured enthalpies on average without the coupling, and 0.03 below with it.", "The hull is built from a list of measured and predicted phases of these elements, in the same method. Most of those were relaxed by a learned potential and then loosely by DFT, which in a few left the potential's cell as it was.", "Without spin–orbit coupling, which lowers free atoms of Tl, Pb, Bi and Po, the cohesive energy is too high.", "A label such as O1 counts that element's sites, in the structure's order.", "Our list of phases has no other structure of this formula, so none was compared.", "The gap in r²SCAN is typically 20 to 30% too narrow, by our tests.", "With spin–orbit coupling a gap in r²SCAN is usually too narrow, so it needn't be nearer the real one than the gap without."], "structure": {"cell": {"a": 6.971, "b": 4.098, "c": 8.363, "beta": 108}, "sites": [["Pb", "2e", 0.1815, 0.25, 0.4316], ["La", "2e", 0.1672, 0.25, 0.9083], ["O", "2e", 0.0071, 0.25, 0.1228], ["O", "2e", 0.9976, 0.25, 0.6196], ["Cl", "2e", 0.5585, 0.25, 0.1959]], "relaxed_in": "r²SCAN", "before_relaxation": {"source": "a calculated one from the Alexandria database", "space_group": "P2_1/m", "cell": {"a": 6.992, "b": 4.14, "c": 8.434, "beta": 107.33}, "sites": [["Pb", "2e", 0.1798, 0.25, 0.4277], ["La", "2e", 0.1669, 0.25, 0.908], ["O", "2e", 0.0036, 0.25, 0.1194], ["O", "2e", 0.9994, 0.25, 0.6228], ["Cl", "2e", 0.5542, 0.25, 0.1936]]}}, "values": {"formation_energy_eV_per_atom": -2.583, "energy_above_hull_meV_per_atom": 24, "cohesive_energy_eV_per_atom": 5.33, "band_gap_eV": 3.62, "gap_is_direct": false, "least_direct_gap_eV": 3.75, "density_g_per_cm3": 6.05, "volume_Å3_per_atom": 22.72, "magnetic_order": "none", "formation_energy_with_spin_orbit_eV_per_atom": -2.529, "band_gap_with_spin_orbit_eV": 3.46, "least_direct_gap_with_spin_orbit_eV": 3.61, "dimensions_of_bonding": 3, "is_polar": false, "nearest_neighbours_Å": {"Pb–O": 2.32, "La–O": 2.34, "La–Cl": 3.03}, "neighbours": {"Pb": "4 O (1 at 2.32, 2 at 2.37 and 1 at 2.49 Å) [PbO₄, all to one side, with angles of 76, 120 and 121°]", "La": "4 O (1 at 2.34, 2 at 2.36 and 1 at 2.39 Å) and 3 Cl (1 at 3.03 and 2 at 3.11 Å)", "O1": "3 La (2 at 2.36 and 1 at 2.39 Å) and 1 Pb at 2.49 Å", "O2": "3 Pb (1 at 2.32 and 2 at 2.37 Å) and 1 La at 2.34 Å", "Cl": "3 La (1 at 3.03 and 2 at 3.11 Å)"}, "shortest_distances_of_other_pairs_Å": {"Pb–Pb": 3.7, "Pb–La": 3.73, "La–La": 3.77}, "lowest_mixture_of_other_formulas": [{"formula": "LaOCl", "space_group": "P4/nmm", "share_of_atoms": 0.5, "formation_energy_eV_per_atom": -3.51, "structure_is_from": "the Materials Project"}, {"formula": "Pb6LaO7Cl", "space_group": "C2/m", "share_of_atoms": 0.5, "formation_energy_eV_per_atom": -1.703, "structure_is_from": "the Materials Project"}], "energy_above_that_mixture_meV_per_atom": 24}, "notes_on_the_results": {"notes": ["Through its 4 O, Pb shares edges with 2 Pb and 2 La, and corners with 2 Pb (Pb–O–Pb 120°) and 2 La. Through its 4 O and 3 Cl, La shares edges with 2 Pb and 6 La, and corners with 2 Pb.", "The formation energy is relative to fcc Pb, double hcp La, O₂ molecules and Cl₂ molecules.", "The relaxed crystal is itself among the listed phases, one from Alexandria.", "No moments survive from a start with parallel spins.", "The band gap is indirect, from Γ to the zone-boundary point k = (0, 0, 0.5). The least direct gap lies at the zone-boundary point k = (0, 0, 0.5). Here k is in the reciprocal axes of the conventional cell."]}, "run_times": {"relaxation_and_ground_state": ["The learned potential PET-MAD, first guess at the structure, which DFT may not use (10 atoms): 16 s on 4 vCPUs (AMD EPYC).", "r²SCAN single point, 3 runs (10 atoms): from 10 s (32 k-points) to 26 s (168 k-points) on 4 vCPUs (Intel Xeon), summing to 57 s.", "r²SCAN relaxation (10 atoms, 36 k-points, 6 steps): 20 s on 4 vCPUs (Intel Xeon).", "r²SCAN single point with band energies (10 atoms, 48 k-points, bands at 109 k-points): 9 s on 16 vCPUs (Intel Xeon).", "r²SCAN single point with band energies (10 atoms, 48 k-points, bands at 38 k-points): 18 s on 4 vCPUs (Intel Xeon).", "r²SCAN+SOC single point with band energies, 2 runs (10 atoms, 32 k-points): 9 s (bands at 13 k-points) and 24 s (with a search for the band edges over many further k-points) on 16 vCPUs (Intel Xeon).", "Together these used 19 vCPU-minutes."]}}